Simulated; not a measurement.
{"formula": "Y2PdPt3Al4", "space_group": "P-4m2", "property": "electric field gradients and quadrupole couplings", "method": {"name": "r²SCAN", "program": "dft", "known_error": "In our tests on 74 crystals, 83 quadrupole couplings of various elements lay typically 10% from the measured ones, and within 25% four times in five, though small ones can be far off."}, "notes": ["Spin–orbit coupling is left out, which can move the gradients at and beside Pt. In our tests it moved some heavy elements' by next to nothing, and Bi's in Bi₂Se₃ by over half."], "caution": "Some of these results are doubtful; see the notes after them.", "values": {"sites": null}, "structure": {"cell": {"a": 4.2, "c": 10.367}, "sites": [["Y", "2g", 0, 0.5, 0.2525], ["Pd", "1a", 0, 0, 0], ["Pt", "1b", 0.5, 0.5, 0], ["Pt", "2g", 0, 0.5, 0.6362], ["Al", "1c", 0.5, 0.5, 0.5], ["Al", "1d", 0, 0, 0.5], ["Al", "2g", 0, 0.5, 0.8715]], "relaxed_in": "r²SCAN", "starting_structure": "a calculated one from the Alexandria database"}, "ground_state": {"method": "r²SCAN", "program": "dft", "energy_above_hull_meV_per_atom": 14, "magnetic_order": "none"}, "notes_on_the_results": {"notes": ["The gradients are for atoms at rest. Vzz is the tensor's principal value of largest size, in 10²¹ V/m², and η its asymmetry. A site's number counts its element's sites in the structure's order. None is given as a value, since a gradient at Pt didn't settle.", "The gradient at Pt1 didn't settle, since its Vzz of about +0.03 changes by 0.23 on a coarser mesh of k-points.", "At Pt2, Vzz = +3.79 along c (towards a neighbouring Al) and η = 0.25.", "By Löwdin's projections, Pt2's d orbitals hold 9.05 electrons, and dxy + dx²−y² − (dxz + dyz)/2 − dz² is +0.01, with z along the axis of Vzz. These counts move charge from anions to cations, so they compare only between sites with like neighbours, and to about 0.03 electron. A positive imbalance makes Vzz more positive, but uneven p orbitals, which aren't counted, often outweigh it.", "Vzz at other sites: Y +4.50, Pd +4.28, Al1 −0.41, Al2 −0.32, Al3 −1.41 (with η = 0.87, so of unsure sign).", "At another element's site that isn't called unsure, a coarser mesh of k-points may change the gradient by up to a quarter, or by 0.04 × 10²¹ V/m² where it is small."]}, "run_times": {"this_property": ["r²SCAN single point with electric field gradients (10 atoms, 2,250 k-points, 800 eV cutoff): 68 s on 16 vCPUs (AMD EPYC).", "r²SCAN single point with electric field gradients (10 atoms, 968 k-points, 800 eV cutoff): 93 s on 4 vCPUs (AMD EPYC).", "r²SCAN single point (10 atoms, 486 k-points): 36 s on 4 vCPUs (AMD EPYC).", "Together these used 27 vCPU-minutes."]}}